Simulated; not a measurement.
{"formula": "TiBr4", "space_group": "Pa-3", "property": "relaxed structure and ground state", "method": {"name": "PBE0", "program": "dft", "in_general": "The crystal is relaxed with density functional theory in a plane-wave PAW code, using PBE0, a hybrid functional with a quarter of exact exchange, with spin. DFT starts from a learned potential's guess (PET-MAD or PET-OMat) where that lies near the starting structure, and from the starting structure too where the guess goes far. A few collinear magnetic orders are tried wherever a moment survives, and the relaxation keeps the starting symmetry unless such an order lowers it. All this is at 0 K, for perfectly ordered crystals, without zero-point energy, spin–orbit coupling, a Hubbard U or long-range dispersion forces. Here r²SCAN relaxes each crystal first and searches its magnetic orders. PBE0 then relaxes it again on a coarser k-mesh, and its energy is corrected to the usual mesh by the change that r²SCAN shows between the two. In HSE06, where we tested it, that leaves an error of about 2 meV per atom in an insulator, and up to 20 in a metal. Where both functionals give a crystal no moments and a gap of over 0.15 eV, and r²SCAN shows that the coarser mesh displaces its structure, that is corrected in the same way.", "caveats": ["PBE0 is meant for wide gaps. In our tests, those that it put under 5 eV were 0.5 eV too wide on average, though ZnO's and AgCl's were a little too narrow."]}, "caution": "Some of these results are doubtful; see the notes after them.", "values": {"volume_Å3_per_atom": 47.63, "density_g_per_cm3": 2.56, "band_gap_eV": 4.9, "least_direct_gap_eV": 4.9, "magnetic_order": "none"}, "structure": {"cell": {"a": 12.397}, "sites": [["Ti", "8c", 0.1341, 0.1341, 0.1341], ["Br", "8c", 0.2418, 0.2418, 0.2418], ["Br", "24d", 0.0215, 0.2417, 0.0312]], "relaxed_in": "PBE0", "starting_structure": "a measured one from the Crystallography Open Database", "before_relaxation": {"space_group": "Pa-3", "cell": {"a": 11.258}, "sites": [["Ti", "8c", 0.1311, 0.1311, 0.1311], ["Br", "8c", 0.248, 0.248, 0.248], ["Br", "24d", 0.0094, 0.2482, 0.0165]]}}, "measured": ["Measured at an unlisted temperature: a = 11.258 Å (Zhurnal Neorganicheskoi Khimii 35, 882, 1990; COD 1535632). The relaxed volume is 33.5% larger. In the measured cell, the relaxed fractional coordinates put every atom within 0.23 Å of its measured place."], "notes_on_the_results": {"notes": ["Relaxed TiBr₄: space group Pa-3, 40 atoms in the primitive cell, 47.63 Å³ per atom, 2.56 g/cm³", "Neighbours: Ti has 4 Br at 2.31 Å [TiBr₄ tetrahedron]. Br1 has 1 Ti at 2.31 Å. Br2 has 1 Ti at 2.31 Å.", "The strongest bonds, judged by their lengths, form separate TiBr₄ groups, and the shortest contact between those is Br–Br at 4.47 Å.", "Formation energy: −1.369 eV per atom, from ω-Ti (space group P6/mmm; PBE0 puts this form 12 meV per atom lower than hcp Ti) and solid Br₂ (space group Cmce).", "Magnetism: no moments.", "r²SCAN had relaxed the crystal to 37.87 Å³ per atom.", "Band gap (PBE0): 4.90 eV, direct, at Γ. On this structure r²SCAN's gap is 3.25 eV, and direct. PBE0 is meant for wide gaps. In our tests, those that it put under 5 eV were 0.5 eV too wide on average, though ZnO's and AgCl's were a little too narrow."], "on_the_method": {"caveats": ["Its layers, chains or molecules are all but unbound in this functional, so its volume probably depends on where the relaxation stopped."]}}, "run_times": {"this_calculation": ["The learned potential PET-MAD, first guess at the structure, which DFT may not use (40 atoms): 17 s on 4 vCPUs (AMD EPYC).", "r²SCAN single point, 2 runs (40 atoms): 17 s (3×3×3 k-mesh) and 38 s (2×2×2 k-mesh, spin-polarised) on 16 vCPUs (Intel Xeon).", "r²SCAN single point (40 atoms, 4 k-points): 17 s on 4 vCPUs (AMD EPYC).", "r²SCAN relaxation, 2 runs (40 atoms): 9 s (32 k-points, 2 steps) and 10 s (2×2×2 k-mesh, 5 steps) on 16 vCPUs (AMD EPYC).", "PBE0 relaxation, 2 runs (40 atoms, 4 k-points): 25 s (2 steps) and 83 s (7 steps) on 32 vCPUs (AMD EPYC).", "r²SCAN single point with band energies, 2 runs (40 atoms, 2×2×2 k-mesh): 12 s (bands at 6 k-points) and 20 s (bands at 2 k-points) on 16 vCPUs (AMD EPYC).", "PBE0 single point (40 atoms, 4 k-points): 13 s on 32 vCPUs (AMD EPYC).", "Together these used 95 vCPU-minutes."]}}